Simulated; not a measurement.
{"formula": "CdZnS2", "space_group": "P-4m2", "property": "point defect", "of": {"defect": "interstitial H"}, "method": {"name": "HSE06 supercell at one k-point, with the atoms held where r²SCAN left them after a search in PBEsol, and corrected for its size", "program": "VASP 6.6.1, with our DFT code for the band gap and the permittivities, and pydefect 0.10.1 for the correction", "known_error": "Hydrogen's levels were 0.09 eV from measured ones on average in eight semiconductors."}, "notes": ["Charges from +1 to −1 were calculated, in a supercell of 48 atoms whose images lie 10.5 Å apart. There, at one k-point, VASP relaxed ten defect structures with PBEsol, and then, with r²SCAN, the best at each charge that the defect held. A relaxation stops, often at its first step in the second functional, once it is predicted to gain under 4 meV more in the first or 8 meV in the second, and that gain is counted. One that runs out of steps may have up to 50 meV left. The size correction (after Kumagai and Oba) uses a static permittivity of 8.8 to 9.1 by axis.", "Only a few of its possible places were calculated, so a lower one may have been missed. Only the nearest neighbours are listed, so longer bonds may be left out.", "The remaining notes are on the crystal's structure and ground state.", "The gap in r²SCAN is typically 20 to 30% too narrow, by our tests."], "caution": "Some of these results are doubtful; see the notes after them.", "structure": {"cell": {"a": 3.953, "c": 5.709}, "sites": [["Cd", "1a", 0, 0, 0], ["Zn", "1c", 0.5, 0.5, 0.5], ["S", "2g", 0, 0.5, 0.276]], "relaxed_in": "r²SCAN", "starting_structure": "a calculated one from the Materials Project"}, "values": {"host_band_gap_eV": 2.54, "stable_charges": [1, -1], "transition_levels": [{"charges": "+1/-1", "above_valence_band_eV": 2.16, "below_conduction_band_eV": 0.38}]}, "ground_state": {"method": "r²SCAN", "program": "our DFT code", "energy_above_hull_meV_per_atom": 20, "magnetic_order": "none"}, "notes_on_the_results": {"notes": ["VASP then ran HSE06 on four of the defect's structures and on the perfect cell, with the atoms held. Those are the states that were stable in r²SCAN or might become so, and the hybrid hasn't tested any other charge. The valence-band top is the perfect cell's highest level, moved by r²SCAN's step from its k-point to the true top, and the gap of 2.5 eV is HSE06's by our DFT code.", "As the Fermi level rises through the gap, the defect's charge goes from +1 to −1. (+1/−1) lies 2.16 eV above the valence-band top and 0.38 eV below the conduction-band bottom. It takes more than one electron at once (negative U), and there the charge 0 lies 0.35 eV higher by a hydrogen-like estimate.", "Counting from the valence-band top, the study from r²SCAN's energies, in the same gap, has (+1/−1) at 2.04 eV.", "At a charge of +1, it has 1 S at 1.32 Å, and one Zn atom has moved 0.8 Å away from it. At a charge of −1, it has 1 Zn at 1.72 Å and 2 Cd at 2.17 Å, and one Zn atom has moved 0.7 Å towards it.", "HSE06 often makes so wide a gap too narrow, by a few tenths of an eV or, in the widest, by over 2 eV, so levels may lie further from one edge or both than is given, and one just inside the true gap may be missed.", "The remaining notes are on the crystal's structure and ground state.", "Another structure of this formula, one built by analogy in space group I-42d, lies 12 meV per atom below the crystal."]}, "run_times": {"this_property": ["Our DFT code, r²SCAN single point (4 atoms, 96 k-points): 2 s on 4 vCPUs (Intel Xeon).", "Our DFT code, HSE06 single point (4 atoms, 108 k-points): 6 s on 16 vCPUs (Intel Xeon).", "Our DFT code, r²SCAN single point with band energies (4 atoms, 216 k-points, bands at 4 k-points): 4 s on 4 vCPUs (Intel Xeon).", "Our DFT code, r²SCAN DFPT Γ-point phonons, permittivity and Born charges with their ground state (4 atoms, 150 k-points, 600-point k-mesh for the field's response in a reduced basis): 1.7 min on 4 vCPUs (Intel Xeon).", "pydefect, finite-size charge corrections, 16 runs: 1 to 4 s each on 4 vCPUs, summing to 39 s.", "Its runs, timed or not, include those on the perfect crystal, and the semilocal search for the defect's structures."]}}